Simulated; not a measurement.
{"formula": "HfMnB4", "space_group": "Pbam", "property": "magnetic ground state among collinear orders", "method": {"name": "r²SCAN", "program": "dft", "known_error": "On metals of V to Ni other than oxides and halides in our tests, it told rightly whether a magnet has a net moment or is an antiferromagnet in 82 of 96, made strong magnets' net moments 14% too large on average, and gave moments to 13 of 22 that have no magnetic order. Its competing phases and elements may have used any of our builds. Put on one zero, their energies agreed within 0.13 meV per atom in nine of ten, but about one magnetic run in fifty ended in another state."}, "notes": ["The moments are spins alone, and a site's is that within a sphere whose radius is about 0.4 of its atom's shortest bond.", "The values with spin–orbit coupling rest on a further run, with no atom moved and the spins started along c. All the others leave it out.", "Plain r²SCAN's moments in the antiferromagnetic metals that we tested were about right where the measured ones are large, but 1 to 2 μB too high where those are about 2 μB or less. Plain r²SCAN also gives moments, small or large, to many metals that have no magnetic order."], "caution": "Some of these results are doubtful; see the notes after them.", "structure": {"cell": {"a": 5.769, "b": 11.157, "c": 3.264}, "sites": [["Hf", "4g", 0.129, 0.1491, 0], ["Mn", "4g", 0.1319, 0.4122, 0], ["B", "4h", 0.0231, 0.6939, 0.5], ["B", "4h", 0.1151, 0.548, 0.5], ["B", "4h", 0.1339, 0.9677, 0.5], ["B", "4h", 0.2095, 0.8134, 0.5]], "relaxed_in": "r²SCAN", "starting_structure": "a calculated one from the Open Quantum Materials Database"}, "values": {"magnetic_order": "antiferromagnetic", "kind_of_order_is_decided_in_this_method": true, "net_moment_μB_per_formula_unit": 0.0, "site_moments_μB": {"Mn": [1.65, -1.65]}, "with_spin_orbit": {"sizes_of_spin_moments_μB": {"Mn": 1.64}}, "without_it_on_the_same_k_points": {"sizes_of_spin_moments_μB": {"Mn": 1.65}}, "list_of_orders": [{"order": "parallel spins", "energy_meV_per_magnetic_atom": 0}, {"order": "the ground state's order (spins opposed in none of the Mn–Mn pairs at 2.51 Å, all at 3.23 Å, all at 4.66 Å and none at 4.68 Å)", "energy_meV_per_magnetic_atom": 9.2}, {"order": "spins opposed in none of the Mn–Mn pairs at 2.51 Å, all at 3.23 Å, half at 4.66 Å and all at 4.68 Å", "energy_meV_per_magnetic_atom": 9.7}, {"order": "spins opposed in none of the Mn–Mn pairs at 2.51 Å, none at 3.23 Å, all at 4.66 Å and none at 4.68 Å", "energy_meV_per_magnetic_atom": 15.3}, {"order": "spins opposed in all of the Mn–Mn pairs at 2.51 Å, none at 3.23 Å, none at 4.66 Å and all at 4.68 Å", "energy_meV_per_magnetic_atom": 55}]}, "ground_state": {"method": "r²SCAN", "program": "dft", "energy_above_hull_meV_per_atom": 35}, "notes_on_the_results": {"notes": ["By their coarse meshes of k-points, the list's energies can be several meV off.", "Spins are parallel out to 2.48 Å, and opposed in all of the Mn–Mn pairs at 3.26 Å and in all at 4.10 Å.", "This is the lowest state found from 19 collinear starts. The list's distances and energies, per Mn, are from rougher runs with fewer k-points, on the structure relaxed from parallel spins. With the two compared states relaxed and with the full k-points, this state lies 10.8 meV per Mn below parallel spins. The list leaves out further states, from +18.4 up.", "This order ends lower than in the list, after a relaxation that strains the crystal by up to 1.2%."]}}